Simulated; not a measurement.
{"material": "amorphous SiO₂/largely crystalline HfO₂ with an oxide layer of 75% Pa and 25% Eu", "family": "dipole layers between amorphous silica and largely crystalline hafnia", "design": {"dopant": "Pa", "codopant": "Eu", "share": 25}, "added_cations_1e14_per_cm2": {"Eu": 1.81, "Pa": 5.44}, "method": "Learned potentials made this structure. NEP89 quenched the two films, and PET-MAD relaxed them, and then, with every mass set to 25 u, melted the middle of the stack at 5000 K, held it at 3200 K for 4.5 ps, cooled it to 1400 K in 9 ps and then to 100 K, and relaxed it. r²SCAN in VASP at 420 eV (PAW, Γ point, dipole correction) then relaxed it for up to 12 steps, towards 0.12 eV/Å. Atoms tagged 0 stayed where the potentials put them, and those tagged 2 moved as one body. A threshold shift is the vacuum step of a blank, which is the same stack with a layer of HfO₂, less this stack's. The learned potential is poor for open 4f shells, so it melted Y in place of Eu, and only the DFT relaxation tells the two apart. There Eu is trivalent, with its 4f electrons held in the core, so their levels are left out of the gap. Our DFT code has no PAW file of Eu, Gd or Yb with 4f in the core, so VASP calculated these cells. The undoped ones are our DFT code's.", "check_against_measurements": "This method missed its check: for six elements, differences between mean shifts were 0.32 V off, where 0.25 was allowed and predicting no change gives 0.44. That supports a large change's direction, and not its size. The other quantities are unchecked. No measured shift was compared for Eu. No measured shift was compared for Pa.", "limits": "There is no silicon channel, gate metal or fixed charge, and the layer was put at the interface by hand. The potentials have no explicit long-range electrostatics. PET-MAD's energies favour large dipoles more than r²SCAN's do, so it probably exaggerates differences between layers. The slab's free faces can set its gap. The melt's height is fixed by an assumed volume for each oxide, which the added thickness mostly repeats.", "note": "This is one small glass. Its step scatters from glass to glass by 0.6 to 1.2 V, depending on the layer, so only the mean of many is a prediction. A state's shares are of its weight inside VASP's PAW spheres, and another division would give other shares.", "zero_of_the_shifts": "The blank only adds HfO₂ to HfO₂, which should shift nothing, yet its vacuum step lies 0.26 ± 0.05 V from that of the stack with no layer, for an unknown cause. So the zero of these shifts is unsure by about that much, and those from the blank were mostly more negative than the measured ones.", "threshold_shift_of_all_cells_V": {"mean": -0.34, "standard_error": 0.055, "cells": 128, "mean_from_the_stack_with_no_layer": -0.075}, "r2SCAN": {"vacuum_step_hafnia_less_silica_eV": -0.416, "slab_gap_eV": 2.462, "highest_filled_state_shares": {"Si": 0.0, "O": 0.94, "Hf": 0.06, "Eu": 0.0, "Pa": 0.0}, "lowest_empty_state_shares": {"Si": 0.0, "O": 0.02, "Hf": 0.0, "Eu": 0.0, "Pa": 0.97}, "threshold_shift_V": -0.989, "largest_force_left_eV_per_angstrom": 0.345, "dopants": {"Eu": {"effective_coordination_number": 6.26, "oxygen_bond_angstrom": 2.381, "share_of_its_oxygens_on_Si": 0.43, "share_of_its_oxygens_on_Hf": 0.5}, "Pa": {"effective_coordination_number": 5.57, "oxygen_bond_angstrom": 2.195, "share_of_its_oxygens_on_Si": 0.41, "share_of_its_oxygens_on_Hf": 0.41}}, "Si_O_Si_bridges": 41, "oxygens_on_one_Si": 15, "O_O_bonds": 0}, "structure_from_the_learned_potentials": {"cell_angstrom": [10.5, 10.5, 29.0], "elements": "Si O Si O O Si Si O Si O O O O Si O Si O O O O Si O Si O O Si Si Si O O O O Si O O Si O O O Si O O O Si O Si O O O O O O O Si Si O O O O O O O Si Si Si O Si O O Si O O O Hf O O O Hf Hf O Hf O O O O O O O O O O Hf O O O Hf O O O Hf O O O O O Hf O O O Hf O Hf O Hf Hf O Hf O O O O O Hf Hf O Hf Hf O O O Hf O Hf Hf O O Hf O O O Hf O Hf Hf O O O O O O O O O Eu Pa Eu Pa O O O O Pa O Pa Pa O O O Pa O", "tags": "00001100011011111111101000011110101011010100110101001100111000000000110012211121221212212221111111212211222122122122121112221111221221122122211111111111111111111111111111", "positions_angstrom": [[4.75, 7.036, 8.369], [2.42, 5.132, 5.623], [0.911, 1.338, 5.888], [9.968, 1.146, 5.119], [8.008, 9.194, 10.624], [7.255, 5.588, 9.006], [4.015, 5.354, 6.0], [6.361, 6.863, 8.579], [9.177, 10.267, 5.552], [10.13, 8.212, 9.366], [5.922, 7.679, 11.673], [8.077, 5.046, 7.721], [10.072, 5.813, 11.988], [0.107, 2.934, 13.65], [6.373, 4.346, 9.609], [10.137, 0.377, 15.418], [2.368, 4.289, 10.366], [10.266, 6.57, 14.958], [4.538, 0.247, 8.982], [2.121, 9.01, 9.028], [1.427, 4.707, 9.122], [4.184, 5.686, 7.609], [3.635, 9.433, 9.588], [8.884, 2.545, 7.833], [4.571, 6.675, 5.212], [6.017, 2.934, 5.975], [1.333, 4.062, 6.216], [7.13, 8.67, 11.886], [10.372, 1.442, 14.196], [6.072, 2.757, 11.787], [3.7, 9.8, 11.176], [9.097, 10.41, 7.192], [9.368, 4.982, 10.79], [2.568, 8.235, 5.232], [0.756, 2.992, 12.162], [8.727, 3.839, 6.86], [2.021, 8.12, 13.733], [6.804, 1.648, 9.608], [7.56, 3.459, 5.771], [2.796, 4.203, 14.712], [10.188, 4.301, 6.223], [6.5, 10.02, 12.699], [1.618, 2.688, 5.382], [0.97, 7.788, 8.584], [1.547, 6.315, 8.821], [9.594, 9.442, 10.31], [4.386, 8.223, 7.308], [8.439, 3.599, 10.977], [6.209, 0.022, 7.227], [9.752, 0.432, 9.566], [0.701, 8.116, 7.05], [10.209, 9.089, 5.031], [10.407, 4.479, 9.612], [2.263, 3.548, 11.821], [6.171, 10.5, 5.597], [0.667, 1.459, 7.487], [8.322, 6.044, 10.118], [3.226, 2.241, 11.767], [4.188, 7.809, 9.683], [5.818, 1.536, 5.136], [7.659, 10.104, 5.022], [1.819, 3.884, 7.738], [4.148, 8.184, 5.686], [5.887, 1.155, 8.337], [1.2, 8.951, 5.746], [4.926, 4.071, 5.583], [9.696, 1.158, 8.078], [5.078, 9.391, 5.096], [6.772, 0.308, 16.306], [6.96, 3.086, 10.477], [1.77, 10.483, 5.757], [5.759, 2.565, 7.546], [3.282, 7.836, 16.58], [4.341, 2.476, 23.554], [0.341, 9.479, 21.966], [7.116, 7.786, 16.458], [4.02, 5.469, 14.723], [5.393, 9.627, 19.944], [7.007, 7.726, 22.451], [9.188, 6.018, 18.204], [4.344, 5.974, 23.553], [3.198, 0.726, 23.976], [6.796, 0.754, 20.349], [5.64, 7.724, 23.924], [4.043, 2.676, 18.051], [0.343, 5.978, 21.966], [5.592, 9.478, 21.967], [9.446, 4.06, 19.785], [0.388, 4.226, 23.92], [8.117, 2.476, 22.162], [8.12, 5.976, 22.16], [0.046, 5.996, 19.878], [1.016, 3.164, 18.066], [8.618, 3.974, 16.554], [6.74, 4.288, 20.261], [5.314, 5.945, 19.848], [1.041, 3.798, 14.674], [1.52, 9.243, 18.336], [8.448, 4.226, 23.974], [7.978, 7.733, 18.626], [5.589, 2.477, 21.967], [3.2, 7.727, 23.975], [9.311, 1.07, 16.61], [9.488, 7.746, 20.065], [0.338, 2.475, 21.963], [9.593, 2.475, 23.55], [3.197, 4.226, 23.978], [1.354, 5.987, 18.281], [5.639, 4.225, 23.923], [9.596, 9.475, 23.554], [1.07, 10.19, 15.692], [9.592, 5.975, 23.551], [0.391, 0.727, 23.923], [7.903, 4.308, 18.51], [1.756, 4.226, 22.45], [2.87, 9.477, 22.164], [0.345, 2.452, 19.818], [5.592, 5.975, 21.966], [6.682, 9.446, 18.467], [4.224, 4.18, 20.034], [1.542, 4.265, 20.317], [8.45, 0.728, 23.978], [4.343, 9.476, 23.552], [7.006, 0.726, 22.452], [1.376, 0.746, 20.35], [0.17, 9.573, 19.706], [2.622, 7.635, 18.536], [3.832, 10.257, 13.759], [2.867, 2.477, 22.165], [2.87, 5.975, 22.164], [5.373, 2.397, 19.829], [5.64, 0.728, 23.925], [1.756, 0.725, 22.448], [2.757, 4.227, 18.48], [1.506, 7.588, 20.337], [8.118, 9.476, 22.17], [1.758, 7.726, 22.449], [4.306, 0.713, 19.738], [8.449, 7.723, 23.977], [0.39, 7.727, 23.922], [7.006, 4.226, 22.449], [6.767, 7.594, 20.311], [2.761, 9.327, 15.35], [8.018, 0.534, 18.131], [6.849, 5.696, 14.651], [10.363, 9.164, 11.732], [2.704, 4.539, 13.009], [6.086, 1.85, 14.317], [8.078, 8.042, 13.097], [5.798, 3.922, 16.228], [2.504, 4.572, 16.349], [3.93, 0.109, 16.438], [4.017, 5.902, 18.187], [0.236, 4.919, 16.531], [5.243, 6.357, 16.042], [4.03, 8.108, 12.536], [4.891, 1.855, 16.274], [9.183, 9.313, 18.172], [9.148, 3.66, 13.694], [5.163, 8.134, 14.611], [6.883, 2.407, 18.298], [7.386, 3.753, 14.78], [6.613, 5.932, 18.245], [4.812, 1.156, 12.566], [7.071, 9.236, 14.936], [3.559, 2.728, 14.743], [9.504, 0.968, 19.464], [4.249, 7.914, 19.711], [10.333, 7.666, 13.326], [9.235, 9.626, 14.793]]}, "structure_after_r2SCAN": {"cell_angstrom": [10.5, 10.5, 29.0], "elements": "Si O Si O O Si Si O Si O O O O Si O Si O O O O Si O Si O O Si Si Si O O O O Si O O Si O O O Si O O O Si O Si O O O O O O O Si Si O O O O O O O Si Si Si O Si O O Si O O O Hf O O O Hf Hf O Hf O O O O O O O O O O Hf O O O Hf O O O Hf O O O O O Hf O O O Hf O Hf O Hf Hf O Hf O O O O O Hf Hf O Hf Hf O O O Hf O Hf Hf O O Hf O O O Hf O Hf Hf O O O O O O O O O Eu Pa Eu Pa O O O O Pa O Pa Pa O O O Pa O", "tags": "00001100011011111111101000011110101011010100110101001100111000000000110012211121221212212221111111212211222122122122121112221111221221122122211111111111111111111111111111", "positions_angstrom": [[4.75, 7.036, 8.369], [2.42, 5.132, 5.623], [0.911, 1.338, 5.888], [9.968, 1.146, 5.119], [8.025, 9.114, 10.515], [7.256, 5.589, 9.011], [4.015, 5.354, 6.0], [6.361, 6.863, 8.579], [9.177, 10.267, 5.552], [10.118, 8.19, 9.324], [6.104, 7.228, 11.375], [8.077, 5.046, 7.721], [10.232, 5.744, 11.843], [0.217, 2.489, 13.377], [6.377, 4.347, 9.635], [10.182, 0.042, 15.149], [2.383, 4.194, 10.253], [10.552, 6.308, 14.721], [4.514, 0.255, 8.935], [2.106, 9.027, 9.026], [1.424, 4.71, 9.079], [4.184, 5.686, 7.609], [3.62, 9.459, 9.557], [8.884, 2.545, 7.833], [4.571, 6.675, 5.212], [6.017, 2.934, 5.975], [1.333, 4.062, 6.216], [7.213, 8.312, 11.668], [10.181, 1.035, 13.827], [6.226, 2.79, 11.921], [3.763, 9.804, 11.149], [9.097, 10.41, 7.192], [9.414, 4.948, 10.708], [2.568, 8.235, 5.232], [0.868, 2.57, 11.881], [8.727, 3.839, 6.86], [2.196, 7.946, 13.541], [6.733, 1.651, 9.663], [7.56, 3.459, 5.771], [2.986, 3.739, 14.386], [10.188, 4.301, 6.223], [6.37, 9.505, 12.536], [1.618, 2.688, 5.382], [0.97, 7.788, 8.584], [1.567, 6.325, 8.85], [9.613, 9.42, 10.275], [4.386, 8.223, 7.308], [8.481, 3.578, 10.926], [6.209, 0.022, 7.227], [9.739, 0.424, 9.562], [0.701, 8.116, 7.05], [10.209, 9.089, 5.031], [10.398, 4.442, 9.5], [2.315, 3.289, 11.587], [6.171, 10.5, 5.597], [0.667, 1.459, 7.487], [8.36, 6.032, 10.096], [3.43, 2.116, 11.461], [4.172, 7.825, 9.677], [5.818, 1.536, 5.136], [7.659, 10.104, 5.022], [1.819, 3.884, 7.738], [4.148, 8.184, 5.686], [5.887, 1.155, 8.337], [1.2, 8.951, 5.746], [4.926, 4.071, 5.583], [9.696, 1.158, 8.078], [5.078, 9.391, 5.096], [6.834, -0.145, 16.047], [6.965, 3.096, 10.509], [1.77, 10.483, 5.757], [5.759, 2.565, 7.546], [3.456, 7.392, 16.242], [4.454, 1.987, 23.116], [0.454, 8.99, 21.528], [7.276, 7.305, 16.133], [4.244, 5.0, 14.335], [5.455, 9.166, 19.542], [7.12, 7.237, 22.013], [9.247, 5.531, 17.811], [4.457, 5.486, 23.115], [3.311, 0.238, 23.538], [6.931, 0.286, 19.89], [5.753, 7.235, 23.485], [4.21, 2.286, 17.687], [0.456, 5.489, 21.527], [5.705, 8.989, 21.529], [9.556, 3.526, 19.244], [0.501, 3.737, 23.482], [8.23, 1.987, 21.724], [8.233, 5.487, 21.722], [0.127, 5.493, 19.457], [1.23, 2.603, 17.668], [8.64, 3.529, 16.105], [6.844, 3.801, 19.814], [5.426, 5.477, 19.462], [1.297, 3.034, 14.467], [1.605, 8.714, 17.827], [8.561, 3.737, 23.535], [8.084, 7.259, 18.233], [5.702, 1.988, 21.529], [3.313, 7.238, 23.537], [9.377, 0.677, 16.371], [9.613, 7.247, 19.637], [0.451, 1.986, 21.525], [9.706, 1.986, 23.112], [3.31, 3.738, 23.54], [1.441, 5.478, 17.87], [5.752, 3.736, 23.485], [9.709, 8.986, 23.116], [1.2, 10.023, 15.319], [9.706, 5.486, 23.113], [0.504, 0.238, 23.484], [7.983, 3.834, 18.036], [1.869, 3.737, 22.012], [2.983, 8.988, 21.725], [0.463, 1.936, 19.396], [5.705, 5.486, 21.528], [6.775, 8.938, 18.114], [4.311, 3.728, 19.679], [1.625, 3.783, 19.898], [8.563, 0.239, 23.54], [4.456, 8.987, 23.114], [7.119, 0.237, 22.014], [1.5, 0.232, 19.908], [0.304, 9.076, 19.277], [2.716, 7.123, 18.152], [4.004, 10.064, 13.756], [2.98, 1.988, 21.727], [2.984, 5.486, 21.725], [5.469, 1.97, 19.46], [5.753, 0.239, 23.487], [1.869, 0.236, 22.01], [2.842, 3.753, 18.127], [1.606, 7.117, 19.899], [8.231, 8.988, 21.732], [1.871, 7.237, 22.011], [4.425, 0.287, 19.374], [8.562, 7.234, 23.539], [0.503, 7.238, 23.484], [7.119, 3.737, 22.011], [6.875, 7.07, 19.896], [2.883, 9.063, 15.253], [8.081, 0.051, 17.895], [6.936, 5.358, 14.31], [10.42, 9.128, 11.668], [2.644, 4.252, 12.825], [6.354, 1.443, 14.089], [8.218, 7.762, 12.863], [5.941, 3.519, 15.794], [2.727, 4.15, 15.98], [4.016, -0.232, 16.36], [4.1, 5.438, 17.834], [0.293, 4.454, 16.074], [5.294, 5.878, 15.781], [4.264, 7.943, 12.363], [5.154, 1.414, 16.058], [9.261, 8.858, 17.815], [9.442, 3.485, 13.507], [5.311, 7.744, 14.433], [6.896, 1.929, 17.852], [7.462, 3.437, 14.24], [6.665, 5.45, 17.81], [4.837, 1.001, 12.503], [7.186, 8.78, 14.691], [3.877, 2.31, 14.247], [9.622, 0.466, 19.13], [4.35, 7.459, 19.303], [10.543, 7.546, 13.182], [9.383, 9.174, 14.621]]}, "run_times": ["melt and quench of 2 cells with the learned potential PET-MAD, 64 runs (170 atoms): 2,748 to 5,863 s each on 4 vCPUs (AMD EPYC, Intel Xeon).", "r²SCAN relaxation in VASP, 128 runs (170 atoms): 1,240 to 6,112 s each on 16 vCPUs (AMD EPYC, Intel Xeon).", "HSE06 single point in VASP, 4 runs (170 atoms): 1,778 to 3,280 s each on 16 vCPUs (AMD EPYC)."]}